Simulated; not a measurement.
{"formula": "Sc2W3O12", "space_group": "Pbcn", "property": "point defect", "of": {"defect": "W vacancy", "site_is_one_of": [["W", "4c", 0, 0.9755, 0.25], ["W", "8d", 0.1444, 0.3959, 0.3809]]}, "method": {"name": "r²SCAN supercell at one k-point, searched from several starting structures in PBEsol, corrected for its size, and set against HSE06's band edges", "program": "VASP 6.6.1, with our DFT code for the band edges and the permittivity, and pydefect 0.10.1 for the correction", "known_error": "This sort of defect wasn't checked systematically, but donors' levels deeper than 0.1 eV were 0.4 eV from measured ones on average, and anion vacancies' 0.6 eV; formation energies were 0.5 eV off for Schottky and Frenkel pairs, nearly all in halides, and a like calculation of neutral oxygen vacancies was 0.8 eV off."}, "notes": ["Charges from +2 to −6 were calculated, in a supercell of 68 atoms whose images lie 9.6 Å apart. There, at one mean-value k-point, away from Γ, VASP relaxed 73 defect structures with PBEsol, and then, with r²SCAN, the best at each charge that the defect held. A relaxation stops, often at its first step in the second functional, once it is predicted to gain under 4 meV more in the first or 8 meV in the second, and that gain is counted. One that runs out of steps may have up to 50 meV left. The size correction (after Kumagai and Oba) uses a static permittivity of 7.2 to 7.7 by axis.", "Only the nearest neighbours are listed, so longer bonds may be left out.", "The remaining notes are on the crystal's structure and ground state.", "In a wide-gap oxide of Ti, V, Nb, Ta, Mo or W, the gap in r²SCAN is typically 0 to 15% below the measured edge of absorption, by our tests."], "caution": "Some of these results are doubtful; see the notes after them.", "values": {"stable_charges": null, "transition_levels": null}, "structure": {"cell": {"a": 13.365, "b": 9.621, "c": 9.718}, "sites": [["Sc", "8d", 0.119, 0.2493, 0.0342], ["W", "4c", 0, 0.9755, 0.25], ["W", "8d", 0.1444, 0.3959, 0.3809], ["O", "8d", 0.0275, 0.3216, 0.4247], ["O", "8d", 0.0604, 0.1301, 0.8742], ["O", "8d", 0.0904, 0.0828, 0.1689], ["O", "8d", 0.1397, 0.4219, 0.9081], ["O", "8d", 0.1692, 0.3634, 0.2044], ["O", "8d", 0.2392, 0.3212, 0.4853]], "relaxed_in": "r²SCAN", "starting_structure": "a measured one from the Crystallography Open Database"}, "ground_state": {"method": "r²SCAN", "program": "our DFT code", "energy_above_hull_meV_per_atom": 0, "magnetic_order": "none"}, "notes_on_the_results": {"notes": ["The band edges are HSE06's, by our DFT code, 5.7 eV apart. Aligned by the mean electrostatic potential, HSE06's valence-band top lies 0.69 eV below r²SCAN's, and its conduction-band bottom 0.50 eV above r²SCAN's, whose gap is 4.56 eV with the supercell's settings. These values leave out spin–orbit coupling, which hardly changes the ground state's gap. Unless it is said below, a deep level stays put while those edges move, so its depth changes by that edge's shift.", "The defect's levels aren't settled, since at a charge of 0 and −5 a run didn't finish or didn't settle.", "The study goes on without counting those runs of the defect, so none of the numbers below is settled. That leaves no calculated state at a charge of −5, though one there may be stable. It may lie far lower, so any formation energy below may be far too high, and any charge beyond those that were calculated is a guess. As the Fermi level rises through the gap, the defect's charge goes from +2 to +1, then −1, then −3, then −4. (+2/+1) lies 1.43 eV above the valence-band top and 4.32 eV below the conduction-band bottom. (+1/−1) lies 3.06 eV above the valence-band top and 2.69 eV below the conduction-band bottom. It takes more than one electron at once (negative U), and there the charge 0 lies 0.54 eV higher. (−1/−3) lies 3.81 eV above the valence-band top and 1.94 eV below the conduction-band bottom. It takes more than one electron at once (negative U), and there the charge −2 lies 0.60 eV higher. (−3/−4) lies 4.43 eV above the valence-band top and 1.32 eV below the conduction-band bottom.", "At a charge of −4, one O atom nearby moves 1.7 Å away from the site, and then has 1 W at 1.88 Å and 1 Sc at 2.04 Å, while 4 other O atoms move 0.9 to 1.5 Å, and two O have formed a bond of 1.40 Å. At a charge of −3, with one unpaired electron and 97% of the atoms' spin on two O, one O atom nearby moves 1.6 Å, and then has 1 W at 1.89 Å and 1 Sc at 2.03 Å, while 4 other O atoms move 0.8 to 1.6 Å, and two O have formed a bond of 1.36 Å. At a charge of −1, with one unpaired electron and 97% of the atoms' spin on three O, one O atom nearby moves 3.3 Å, into the empty site, and then has 2 O at 1.34 to 1.38 Å. At a charge of +1, with one unpaired electron and 87% of the atoms' spin on three O, one O atom nearby moves 2.3 Å, into the empty site, and then has 1 O at 1.28 Å, while one other O atom moves 1.8 Å, and 4 atoms have between them formed 2 O–O bonds of 1.28 Å. At a charge of +2, one O atom nearby moves 2.6 Å, into the empty site, and then has 1 O at 1.23 Å, while one other O atom moves 1.5 Å towards the site, and 4 atoms have between them formed 2 O–O bonds of 1.23 Å.", "Formation energy, not settled: 6.51 eV with the Fermi level in mid-gap (2.21 eV at the valence-band top and −1.19 eV at the conduction-band bottom), under the conditions of growth that favour the defect most, with a chemical potential, counted from the element at 0 K, of −6.02 eV for W, in equilibrium with O₂ gas at 1000 K and 1 bar and solid Sc₂WO₆ (structure by analogy). Under the conditions that favour it least, it costs 4.77 eV more. Where the energy is below zero, the defect would form until it had moved the Fermi level.", "At a charge of +2 the defect can capture an electron from the conduction-band bottom, which frees 4.32 eV. Its luminescence isn't settled, since its levels aren't, so these numbers are only for information. The atoms then rearrange, by 13.0 amu^½ Å in mass-weighted distance, and give 1.49 eV to phonons, so the emission peaks at 2.83 eV. Of that relaxation, 0.33 eV is the correction for the cell's size, mostly for the ions' polarisation beyond it. The motion and its forces are only those within the cell. An atom moves by 1.5 Å or more, so that distance is too long if a like site lies nearer. By the forces that set off that motion, the phonons' mean energy is 71 meV, and so the Huang–Rhys factor is 21. That makes the band 0.77 eV wide at half its height in the cold, and 0.82 eV at 300 K. The two states' parabolas cross 1.3 eV up, which is the classical barrier to capture without light. Any error in HSE06's gap passes into these energies.", "At a charge of 0, −2, −4 and −5 at least one starting structure didn't settle, or rearranged the whole cell, and is left out. It didn't settle on every site, so a lower one may have been missed. At a charge of −4 or above, the vacancy's holes can bond the anions around it in many ways. So further starting structures brought those anions together, or moved one towards the empty site. The most promising new structures, if any, were also relaxed in r²SCAN, and count where it finds them clearly lower. A still lower one isn't ruled out."]}, "run_times": {"this_property": ["Our DFT code, r²SCAN single point (68 atoms, 8 k-points): 11 s on 16 vCPUs (AMD EPYC).", "Our DFT code, HSE06 single point with band energies (68 atoms, 4 k-points, bands at 3 k-points): 7.9 min on 32 vCPUs (Intel Xeon).", "Our DFT code, r²SCAN single point with band energies (68 atoms, 3×3×3 k-mesh, bands at 4 k-points): 22 s on 16 vCPUs (AMD EPYC).", "Our DFT code, r²SCAN DFPT Γ-point phonons, permittivity and Born charges with their ground state (68 atoms, 8 k-points, further k-points of its own for the field's response): 5.4 min on 16 vCPUs (AMD EPYC).", "pydefect, finite-size charge corrections, 72 runs: 1 to 3 s each on 4 vCPUs, summing to 2.6 min.", "Its runs, timed or not, include those on the perfect crystal, and any on an element, but not those behind its hull of competing phases."]}}